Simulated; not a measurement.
{"step": "Al(MeCp)(CH3)* → Al(CH3)* + (MeCp)*", "abbreviations": {"MeCp": "methylcyclopentadienyl, C6H7"}, "face": "Al₃Sc(111)", "about": "Part of a network of reactions for the thermal atomic layer deposition of Al3Sc on itself. The slab was cut from the crystal at rev-vdW-DF2's lattice (a = 4.094 Å), and is 7.3 Å thick, with its lowest 50% of atoms held and Al and Sc outermost. In rev-vdW-DF2 it had the lowest surface energy of 9 endings of 5 low-index faces that aren't polar, each in its smallest cell, at chemical potentials midway between those of the film's equilibria with its two neighbouring solids. In rev-vdW-DF2's tests of this slab with Cl, CO and an adatom, a finer k-mesh than the energies' moved an energy of adsorption by up to 0.03 eV (2.3%), a wider cell (where the site was the same) by 0.04 eV (2.8%), and more held layers by 0.11 eV (7.6%), where the percentages are of those energies' mean size.", "method": "Plane-wave PAW DFT in our DFT code. rev-vdW-DF2 made the structures and vibrations, from starts that learned potentials proposed, and r²SCAN+rVV10, optB88-vdW and RPBE are single points on those structures. optB88-vdW is close kin to rev-vdW-DF2, so their agreement shows little, and RPBE has no dispersion, so it binds large fragments too weakly. A star marks what is adsorbed. Each fragment is alone in its cell on a clean face, where a film that grows is crowded and rough. Energies are electronic, with no zero-point energy unless they say so. The slab is Al48Sc16, with its lowest 32 atoms held, in a cell of 1.16 nm² by 27.5 Å, with a dipole correction. Its k-mesh is 2×2 shifted for structures and 3×3 shifted for energies, which are extrapolated from a Gaussian smearing of 0.2 eV. Each energy had a search for lower electronic states. rev-vdW-DF2's also tested for a magnet, and the other methods have spin only where it found one. Wavenumbers are with the slab held still, so by the reduced mass the stretch of a bond to one of its atoms is too low, by up to about half where that atom is much the lighter. Reactants and products are each at their lowest found, and apart, from runs that aren't among those timed here. Atoms count as bonded within 1.22 times the sum of their covalent radii plus 0.1 Å, and hollows of different stacking aren't told apart.", "search": "The learned potential PET-MAD began 32 scans, and refined the lowest, which it also tried at 24 other places. Another learned potential climbed from 32 copies of the lowest tops. DFT tried 2 of the lowest paths, and a lower one may exist. Moves between sites and conformers are taken to be faster than the step. One calculator jumped between all these structures, which is the likely cause of any warning on its trajectory's energy.", "known_errors": ["Against 15 barriers of small molecules on Ru, Rh, Ir and NiAl, derived from measurements (three are those of functionals that match molecular beams, one of them RPBE), the mean absolute error was 0.41 eV (46% of the mean size) in rev-vdW-DF2, 0.50 (55%) in r²SCAN+rVV10, 0.35 (39%) in optB88-vdW and 0.16 (18%) in RPBE. On average rev-vdW-DF2 put the 7 from the gas 0.56 eV (77%) too low, the 5 splittings on the surface 0.29 eV (31%) too low and the 3 recombinations 0.28 eV (22%) too high. In rev-vdW-DF2, 29 differences between them of over 0.2 eV (0.87 on average) were 58% off, and 86% had the right sign. So rev-vdW-DF2 missed our pass mark (0.2 eV and 25%, with differences under 50% off and 85% right in sign). RPBE met it. Trends between faces are barely tested. No measured case had a halogen, a precursor or a large ligand, or was on Mo or a silicide.", "In all 26 whole reactions that were checked against tabulated enthalpies (of metal halides, carbonyls and RuO₄), all four methods put the way from the gaseous precursor to the film too far uphill, by a mean 1.6 to 1.9 eV a molecule (47% to 57% of the mean size). Their spread doesn't show this error, and how it's shared among the steps is unknown.", "A random 162 steps were searched again on PET-MAD alone, about three times as hard and from another seed. In rev-vdW-DF2 its top was over 0.1 eV lower (about 14% of a typical barrier) in 24, and that much higher in 11. Only 10 of the lower ones were converged saddles that lead to the products, and those were at most 0.5 eV lower.", "As a test of the program alone, VASP made r²SCAN+rVV10 single points on the same structures for 1099 steps of smaller fragments without spin. Its barriers differed from our DFT code's by a mean 0.004 eV (0.6% of their mean size), and by at most 0.03."], "outcome": "The top is a saddle that was converged on DFT's forces, with a negative curvature along its mode. DFT relaxations from its two sides gave the structures before and after it. Those could stop at 0.05 eV/Å, so either may be a shelf and no true minimum.", "top_above_the_reactants_eV": {"rev-vdW-DF2": 0.12, "r²SCAN+rVV10": 0.07, "optB88-vdW": 0.13, "RPBE": -0.04, "range": "0.17 eV, of values near zero (0.06 eV without RPBE)"}, "reaction_energy_eV": {"rev-vdW-DF2": -0.87, "r²SCAN+rVV10": -0.93, "optB88-vdW": -0.81, "RPBE": -0.92, "range": "0.12 eV, 14% of their mean size (0.12 eV without RPBE)", "signs": "agree"}, "rates": {"about": "By transition-state theory, at kT/h over the highest in free energy of the top and the two sides, with no tunnelling, diffusion or count of equivalent paths. Where two fragments meet, a constant is per site, and is to be multiplied by both coverages. The adsorbate's atoms vibrate harmonically on a rigid slab, with imaginary modes and those under 50 cm⁻¹ raised to that, which understates the entropy of what is loosely bound.", "°C": [200, 300, 400], "forward": {"rev-vdW-DF2_zero_point_change_to_the_top_eV": 0.0, "rev-vdW-DF2_prefactor_over_the_top_at_300_°C_per_s": "7.1e+12", "log10_rate_constant_per_s": {"rev-vdW-DF2": [11.5, 11.7, 11.9], "r²SCAN+rVV10": [12.0, 12.2, 12.3], "optB88-vdW": [11.4, 11.7, 11.9], "RPBE": [13.0, 13.1, 13.1], "range": [1.6, 1.4, 1.2], "range_without_RPBE": [0.6, 0.5, 0.4]}}, "backward": {"rev-vdW-DF2_zero_point_change_to_the_top_eV": -0.03, "rev-vdW-DF2_prefactor_over_the_top_at_300_°C_per_s": "3.2e+12", "log10_rate_constant_per_s": {"rev-vdW-DF2": [2.2, 4.0, 5.3], "r²SCAN+rVV10": [2.1, 3.9, 5.2], "optB88-vdW": [2.7, 4.5, 5.7], "RPBE": [3.2, 4.9, 6.2], "range": [1.1, 1.0, 1.0], "range_without_RPBE": [0.6, 0.6, 0.5]}}}, "in_rev-vdW-DF2": {"apart": {"Al(MeCp)(CH3)*": "Al to 2 Al and 1 Sc; C to 1 Sc", "Al(CH3)*": "Al to 3 Al", "(MeCp)*": "C to 1 Sc (×5)"}, "along_the_path": {"before": {"eV_against_the_top_on_the_structures_mesh": -0.06, "parting_Al1–C17_Å": 2.33, "bonded": "Al to 2 Al and 1 Sc; C to 1 Sc"}, "top": {"eV_against_the_top_on_the_structures_mesh": 0.0, "parting_Al1–C17_Å": 2.27, "bonded": "Al to 3 Al and 1 Sc; C to 1 Sc (×2)"}, "after": {"eV_against_the_top_on_the_structures_mesh": -0.65, "parting_Al1–C17_Å": 3.37, "bonded": "Al to 3 Al; C to 1 Sc (×5)"}}, "at_the_top": {"bonds_to_the_slab_Å": {"Al1–Al(s)": [2.62, 2.65, 3.07], "Al1–Sc(s)": [3.26], "C11–Sc(s)": [2.64], "C13–Sc(s)": [2.6]}, "own_bonds_Å": {"Al1–C2": 1.99, "C6–C10": 1.49, "C10–C11": 1.41, "C11–C13": 1.43, "C13–C15": 1.41, "Al1–C17": 2.27, "C10–C17": 1.43, "C15–C17": 1.44}, "bader_charge_e": -0.37, "bader_charges_e": {"Al1": 1.05, "C2": -0.69, "C6": 0.02, "C10": -0.04, "C11": -0.18, "C13": -0.18, "C15": -0.14, "C17": -0.37}, "work_function_eV": {"clean": 4.43, "with_it": 3.96}, "d_band_centre_of_the_bonded_atoms_when_clean_eV": 1.95, "largest_move_of_a_slab_atom_Å": 0.51, "wavenumbers_cm-1": "18 42 46 68 77 110 123 130 141 166 189 219 256 275 333 581 590 606 620 625 658 707 734 785 819 836 928 961 1001 1007 1024 1058 1159 1207 1211 1322 1359 1370 1375 1387 1403 1420 1437 1471 2911 2916 2963 2985 3005 3009 3090 3094 3108 3122", "structure_Å": "Al1 0.00 0.00 1.99; C2 1.42 0.37 3.33; H3 1.45 -0.45 4.07; H4 1.20 1.30 3.88; H5 2.42 0.46 2.89; C6 -3.62 1.21 3.45; H7 -3.66 1.42 4.53; H8 -4.65 1.22 3.06; H9 -3.08 2.05 2.98; C10 -2.95 -0.10 3.19; C11 -3.55 -1.28 2.70; H12 -4.61 -1.39 2.50; C13 -2.59 -2.33 2.74; H14 -2.78 -3.39 2.56; C15 -1.39 -1.81 3.27; H16 -0.49 -2.39 3.50; C17 -1.60 -0.42 3.55; H18 -1.01 0.18 4.24; Sc(s) -2.42 -1.42 0.32; Al(s) 0.48 -1.53 -0.12; Al(s) -1.05 1.16 -0.11; Al(s) 1.94 1.11 -0.11"}}, "notes": ["In RPBE the top lies below the reactants or the products, so the barrier is only the rise to the higher of those."], "doubts": ["Some of these results are doubtful; see the notes after them."], "notes_on_the_results": {"doubts": ["On a rigid slab the saddle has no imaginary mode, so its lowest one is left out of the rates."]}, "run_times": ["a search for a fragment's poses with the learned potential PET-MAD (82 atoms): 1,104 s on 16 vCPUs (AMD EPYC).", "a search for a step's saddles with the learned potential PET-MAD (82 atoms): 1,476 s on 16 vCPUs (AMD EPYC).", "rev-vdW-DF2 search for a saddle and its ends in our DFT code, with the learned potential PET-MAD choosing the steps (82 atoms): 480 s on 16 vCPUs (AMD EPYC).", "rev-vdW-DF2 relaxation of a slab in our DFT code (64 atoms): 17 s on 16 vCPUs (AMD EPYC).", "rev-vdW-DF2 single point on a slab in our DFT code, with a search for lower electronic states, 3 runs (64 to 82 atoms): 16 to 250 s each on 16 vCPUs (AMD EPYC).", "r²SCAN+rVV10 single point on a slab in our DFT code, with a search for lower electronic states, 2 runs (64 to 82 atoms): 87 to 110 s each on 16 vCPUs (AMD EPYC).", "optB88-vdW single point on a slab in our DFT code, with a search for lower electronic states, 2 runs (64 to 82 atoms): 23 to 39 s each on 16 vCPUs (AMD EPYC).", "RPBE single point on a slab in our DFT code, with a search for lower electronic states, 2 runs (64 to 82 atoms): 19 to 38 s each on 16 vCPUs (AMD EPYC).", "searches for saddles and their ends with a learned potential, and not DFT (82 atoms): 28 s on one shared H100.", "rev-vdW-DF2 force constants of an adsorbate by finite differences in our DFT code, 3 runs (82 atoms): 316 to 578 s each on 16 vCPUs (AMD EPYC)."]}